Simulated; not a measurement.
{"formula": "C", "space_group": "Fd-3m", "property": "point defect", "of": {"defect": "Sb on C's site"}, "method": {"name": "r²SCAN supercell at one k-point, searched from several starting structures in PBEsol, corrected for its size, and set against HSE06's band edges, with the energies of the states that are stable or nearly so from a larger supercell of 280 atoms", "program": "VASP 6.6.1, with our DFT code for the band edges and the permittivity, and pydefect 0.10.1 for the correction", "known_error": "This sort of defect wasn't checked systematically, but donors' levels deeper than 0.1 eV were 0.4 eV from measured ones on average, and anion vacancies' 0.6 eV; formation energies were 0.5 eV off for Schottky and Frenkel pairs, nearly all in halides, and a like calculation of neutral oxygen vacancies was 0.8 eV off; those tests had no larger supercell."}, "notes": ["Charges from +1 to −1 were calculated, in a supercell of 128 atoms whose images lie 10.1 Å apart. There, at one mean-value k-point, away from Γ, VASP relaxed ten defect structures with PBEsol, and then, with r²SCAN, the best at each charge that the defect held. A relaxation stops, often at its first step in the second functional, once it is predicted to gain under 4 meV more in the first or 8 meV in the second, and that gain is counted. One that runs out of steps may have up to 50 meV left. The size correction (after Kumagai and Oba) uses a static permittivity of 5.8.", "The remaining notes are on the crystal's structure and ground state.", "A real form can lie above another if it is made at high pressure or temperature. DFT can also misrank two forms, as r²SCAN puts rutile above anatase, and hcp Co above bcc.", "The gap in r²SCAN is typically 20 to 30% too narrow, by our tests."], "caution": "Some of these results are doubtful; see the notes after them.", "structure": {"origin_choice": 2, "cell": {"a": 3.56}, "sites": [["C", "8a", 0.125, 0.125, 0.125]], "relaxed_in": "r²SCAN", "starting_structure": "a measured one from the Crystallography Open Database"}, "values": {"host_band_gap_eV": 5.3, "stable_charges": [1, 0], "further_charges_may_be_stable": true, "transition_levels": [{"charges": "+1/0", "above_valence_band_eV": 5.06, "below_conduction_band_eV": 0.24, "kind": "probably a shallow donor"}], "formation_energy_with_fermi_level_at_valence_band_top_eV": {"+1": 12.39, "0": 17.45}, "formation_energy_with_fermi_level_in_mid_gap_eV": 15.04, "growth_for_these_energies": {"favours_the_defect": "most", "chemical_potentials_from_elements_at_0_K_eV": {"Sb": 0.0, "C": 0.0}, "in_equilibrium_with": ["the phases into which the crystal would decompose, in its place", "elemental C", "elemental Sb"]}, "unpaired_electrons": {"+1": 0, "0": 1}}, "ground_state": {"method": "r²SCAN", "program": "our DFT code", "energy_above_hull_meV_per_atom": 113, "magnetic_order": "none"}, "notes_on_the_results": {"notes": ["Aligned by the mean electrostatic potential, HSE06's valence-band top lies 0.60 eV below r²SCAN's, and its conduction-band bottom 0.38 eV above r²SCAN's, whose gap is 4.32 eV with the supercell's settings. Unless it is said below, a deep level stays put while those edges move, so its depth changes by that edge's shift.", "With r²SCAN, VASP also relaxed the states that are stable or nearly so in a larger supercell, of 280 atoms whose images lie 12.8 Å apart, and corrected them likewise. That changed their energies by −0.38 eV at +1 and −0.68 eV at 0. The results include those changes, while the structures, the relaxation that follows a capture and any other state's energy are the first cell's. Counting from the valence-band top, the first cell alone gave (+1/0) shallow, about 0.16 eV from the conduction-band bottom by a hydrogen-like model. A still larger cell might move the formation energy by up to as much again, either way.", "At a charge of 0 the electron has a wide orbital made of the band's own states, so that electron's energy is counted from the conduction-band bottom, and moves with it from r²SCAN to HSE06.", "At a charge of +1, it has 4 C at 1.87 Å, where C had 4 C at 1.54 Å. At a charge of 0, with one unpaired electron, it has 4 C at 1.87 Å, where C had 4 C at 1.54 Å.", "These energies put the crystal 113 meV per atom above its competing phases of other formulas, so it is taken as level with them, which narrows the chemical potentials' range or fixes them.", "The following capture's numbers are only for information, and aren't settled, since a carrier has a wide orbital, which so small a cell confines. At a charge of 0 the defect can capture a hole from the valence-band top, which frees 5.06 eV. The atoms then move, by 0.1 amu^½ Å in mass-weighted distance, and give 0.02 eV to phonons, so the emission peaks at 5.04 eV. They relax too little within the cell for the phonons' energy to be told from noise, but by a classical estimate the band is 0.08 eV wide at half its height at 300 K. As it came, that energy is 124 meV, for a Huang–Rhys factor of 0.2, which is only for information. The two states' parabolas cross 288.4 eV up, which is the classical barrier to capture without light. Any error in HSE06's gap passes into these energies.", "At a charge of −1 the extra electrons spread widely from each of the search's usual starting structures that settled in PBEsol, whose conduction band lies too low. So three distorted starting structures were relaxed again at a k-point where that band lies 0.20 eV higher. The lowest structure that kept those electrons localised gave no such state back at the usual k-point, with its atoms held. A DX centre isn't ruled out.", "These numbers aren't settled, and are only for information. With the Fermi level at the valence-band top, the formation energy came out at 23.82 eV at a charge of −1.", "No growth is in equilibrium with so unstable a crystal. Its own atoms' chemical potentials are on average 0.11 eV higher than those that are used, and one element's may be many times that, which would shift the formation energies, but not the levels. The supercell's shape and volume were held, and the strain around this Sb reaches its images, so the formation energies may be too high or too low.", "The level (+1/0) is probably shallow, since nearly all of its depth is the correction for the cell's size. At a charge of 0 the larger supercell changed the energy by far more than is usual, so the two cells may have relaxed to different structures, and the energies and levels there are less sure. The capture's numbers may then be far off, since its energy includes that change, and its relaxation is the first cell's. Only the nearest neighbours are listed, so longer bonds may be left out. HSE06 often makes so wide a gap too narrow, by a few tenths of an eV or, in the widest, by over 2 eV, so levels may lie further from one edge or both than is given, and one just inside the true gap may be missed. The edges' error also passes into the formation energies of charged states, and of those with a shallow or localised carrier.", "The functionals r²SCAN and HSE06 agree that this defect can turn positive (a donor level), and that it is stable at a charge of +1 and 0. A level counts here however deep it is, and needn't dope the crystal. Further charges may be stable in each. The defect has no settled list of charges in DD-RSH-CAM. No level has a value in two of them. These results aren't independent: each hybrid starts from r²SCAN's structures and spins and tries no other charge, and r²SCAN takes HSE06's band edges.", "Across a series of dopants on C's site in this crystal, r²SCAN, HSE06 and DD-RSH-CAM agree on the trend of the levels that all three give as values. Among 16 dopants, 226 pairs of those levels have the same charges and lie at least 5% of the gap apart in some functional, and all three put 226 of these pairs in the same order. That leaves out any level that one of them doesn't settle, on which they may agree less. On whether a dopant can turn positive, negative, both or neither anywhere in the gap, they agree for 14 of the 15 whose stable charges all three give.", "The remaining notes are on the crystal's structure and ground state.", "Another structure of this formula, a measured one (COD 1200018) in space group R-3m, whose strongest bonds, judged by their lengths, form layers, lies 113 meV per atom below the crystal."]}, "run_times": {"this_property": ["Our DFT code, r²SCAN single point (2 atoms, 9×9×9 k-mesh): 3 s on 4 vCPUs (AMD EPYC).", "Our DFT code, HSE06 single point with band energies (2 atoms, 432 k-points, bands at 2 k-points): 3 s on 16 vCPUs (Intel Xeon).", "Our DFT code, r²SCAN single point with band energies (2 atoms, 12×12×12 k-mesh, bands at 4 k-points): 2 s on 4 vCPUs (AMD EPYC).", "Our DFT code, r²SCAN DFPT Γ-point phonons, permittivity and Born charges with their ground state (2 atoms, 9×9×9 k-mesh, further k-points of its own for the field's response): 4 s on 4 vCPUs (AMD EPYC).", "pydefect, finite-size charge corrections, 14 runs: 1 to 3 s each on 4 vCPUs (AMD EPYC), summing to 31 s.", "Its runs, timed or not, include those on the perfect crystal, and any on an element, but not those behind its hull of competing phases."]}}